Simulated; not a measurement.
{"formula": "CdPdRh2O6", "space_group": "Cmmm", "property": "plasma frequency and Fermi velocity", "method": {"name": "r²SCAN", "program": "The DFT code and BoltzTraP2 26.3.1", "known_error": "In our tests on 28 metals, its plasma frequencies missed the measured ones by 13% in the median and were mostly too high, most of all in the magnets Fe and FeSn, at 1.7 and 2.6 times the measured."}, "notes": ["BoltzTraP2 interpolated the bands from 784 irreducible k-points. The sums over the Fermi surface are at 300 K, without spin–orbit coupling. The plasma frequency is Drude's, unscreened. All electrons are taken to have one mean free path λ, which isn't calculated. Correlations that make electrons heavier are left out.", "These are the figures of the magnetic order that is given, and can change much with that order.", "The remaining notes are on the crystal's structure and ground state.", "Without a U, r²SCAN can turn an insulating oxide or halide with moments into a metal.", "r²SCAN can give a metal moments that are too large, or that the real one lacks, and can choose the wrong order."], "caution": "The crystal's structure or ground state is in some doubt; see the notes after the results.", "structure": {"cell": {"a": 7.169, "b": 10.239, "c": 3.105}, "sites": [["Cd", "2a", 0, 0, 0], ["Pd", "2b", 0.5, 0, 0], ["Rh", "4f", 0.25, 0.25, 0.5], ["O", "4j", 0, 0.17, 0.5], ["O", "8p", 0.2027, 0.3692, 0]], "relaxed_in": "r²SCAN", "starting_structure": "a calculated one from the Open Quantum Materials Database"}, "values": {"plasma_frequency_eV": 2.02, "rms_fermi_velocity_1e5_m_per_s": 2.02, "resistivity_times_mean_free_path_1e-16_ohm_m2": 27.2, "lowest_plasma_frequency_eV": 1.21, "highest_plasma_frequency_eV": 2.35, "resistivity_times_mean_free_path_along_best_axis_1e-16_ohm_m2": 18.7, "resistivity_times_mean_free_path_along_worst_axis_1e-16_ohm_m2": 54.5, "spin_polarisation_of_current_percent": -23}, "ground_state": {"method": "r²SCAN", "program": "dft", "energy_above_hull_meV_per_atom": 0, "magnetic_order": "ferromagnetic"}, "notes_on_the_results": {"notes": ["The plasma frequency is 2.35 eV along a, 2.29 along c and 1.21 along b, with a root mean square of 2.02.", "The resistivity times λ is 18.7 × 10⁻¹⁶ Ω m² along a, 26.0 along c and 54.5 along b, with a harmonic mean of 27.2.", "The mean plasma frequency is 1.25 eV for the majority spin and 1.58 eV for the minority spin, which add in squares. In these sums the two spins have 0.07 and 0.37 states per eV and atom, with root-mean-square velocities of 3.10 and 1.73 × 10⁵ m/s. With one relaxation time, the current's spin polarisation is 23%, in favour of the minority spin.", "The remaining notes are on the crystal's structure and ground state.", "The ground state leaves out spin–orbit coupling, which is strong on Rh, and can change or remove the moments, and with them the order and any gap."]}, "run_times": {"this_property": ["r²SCAN single point with band energies, 5 runs (10 atoms, 768 k-points, spin-polarised): from 17 s (bands at 300 k-points) to 45 s (bands at 784 k-points) on 16 vCPUs (Intel Xeon), summing to 2.4 min.", "BoltzTraP2, band interpolation and Boltzmann transport, 3 runs (10 atoms, 9 bands): from 4 s (120 irreducible k-points) to 7 s (784 irreducible k-points) on 4 vCPUs (AMD EPYC), summing to 16 s.", "Together these used 40 vCPU-minutes."]}}